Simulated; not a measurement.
{"formula": "Mn2GeO4", "space_group": "Pnma", "property": "phonon spectrum", "method": {"name": "harmonic phonons by finite displacements in r²SCAN+U", "program": "The DFT code for the forces and phonopy 4.13 for the interpolation, with our own scripts for the force constants and sums", "known_error": "In our tests of r²SCAN on magnetic insulators, mostly with a U, the highest optical frequency at Γ, without any longitudinal shift, was typically 1% from the measured one and at worst 35% (17 crystals), and the entropy, which lacks the spins' part, up to 22% too low (4)."}, "notes": ["The force constants are from frozen waves at 8 distinct wavevectors, on a superlattice that is at least 10 Å across.", "The LO–TO splitting is from Born charges and ε∞ found by perturbation theory with PBEsol+U, on the crystal as relaxed in PBEsol+U, with a U of 3.9 eV on Mn, so the longitudinal modes and the highest frequency are less sure than the rest.", "The optical frequencies at Γ are without the shift of the longitudinal modes.", "The sums over the modes are given whether or not the crystal survives to each temperature, and leave out anharmonicity, thermal expansion and the spins' part.", "An instability between the calculated wavevectors could be missed, as could a weak one to a uniform strain.", "The Debye temperature is that of a Debye spectrum with the same mean frequency, and can lie far from the usual one, which rests on the sound waves.", "The dispersion's lines are in the reciprocal axes of the conventional cell, and run from Γ up to the wave that doubles the primitive cell. A point with * is interpolated, which is least sure for the lowest branches, and can make a real mode imaginary. At ζ = 0 the longitudinal modes have their shift for that direction.", "Wavevectors q are in the reciprocal axes of the conventional cell.", "The remaining notes are on the crystal's structure and ground state.", "In our tests on oxides of divalent Mn or Ni, the gap in r²SCAN with a U was mostly too narrow, by up to 1.8 eV.", "r²SCAN+U can choose the wrong magnetic order, or give one to a crystal that really has none."], "values": {"has_imaginary_modes": false, "highest_frequency_cm-1": 807, "optical_frequencies_at_gamma_cm-1": [42, 88, 92, 93, 99, 104, 112, 130, 133, 134, 139, 148, 149, 156, 157, 160, 168, 170, 172, 176, 179, 188, 206, 208, 212, 216, 218, 227, 228, 230, 236, 251, 255, 262, 263, 266, 286, 290, 292, 297, 297, 300, 311, 318, 325, 337, 339, 345, 349, 352, 352, 363, 378, 387, 389, 400, 412, 421, 424, 439, 448, 455, 457, 461, 475, 649, 655, 669, 681, 682, 695, 698, 720, 731, 732, 733, 736, 751, 754, 756, 763], "highest_longitudinal_frequency_at_gamma_cm-1": 807, "frequencies_at_zone_boundary_cm-1": {"q = (1/2, 0, 0)": [36, 36, 50, 50, 85, 85, 85, 85, 105, 105, 131, 131, 142, 142, 148, 148, 160, 160, 163, 163, 169, 169, 179, 179, 193, 193, 212, 212, 214, 214, 228, 228, 247, 247, 259, 259, 262, 262, 274, 274, 289, 289, 303, 303, 310, 310, 315, 315, 342, 342, 345, 345, 359, 359, 388, 388, 393, 393, 417, 417, 424, 424, 448, 448, 459, 459, 468, 468, 653, 653, 682, 682, 696, 696, 721, 721, 731, 731, 737, 737, 752, 752, 762, 762], "q = (0, 0, 1/2)": [73, 73, 85, 85, 91, 91, 98, 98, 108, 108, 109, 109, 127, 127, 152, 152, 159, 159, 170, 170, 175, 175, 194, 194, 199, 199, 205, 205, 207, 207, 218, 218, 220, 220, 251, 251, 254, 254, 274, 274, 291, 291, 291, 291, 296, 296, 309, 309, 328, 328, 342, 342, 364, 364, 364, 364, 394, 394, 422, 422, 429, 429, 442, 442, 472, 472, 492, 492, 659, 659, 678, 678, 688, 688, 689, 689, 735, 735, 737, 737, 766, 766, 794, 794], "q = (1/2, 0, 1/2)": [74, 74, 84, 84, 91, 91, 94, 94, 110, 110, 120, 120, 124, 124, 156, 156, 162, 162, 167, 167, 170, 170, 195, 195, 196, 196, 200, 200, 209, 209, 218, 218, 233, 233, 240, 240, 254, 254, 274, 274, 291, 291, 293, 293, 296, 296, 310, 310, 328, 328, 341, 341, 364, 364, 365, 365, 394, 394, 422, 422, 426, 426, 442, 442, 476, 476, 489, 489, 664, 664, 673, 673, 688, 688, 689, 689, 735, 735, 737, 737, 766, 766, 793, 793], "q = (0, 1/2, 0)": [79, 79, 82, 82, 95, 95, 108, 108, 119, 119, 130, 130, 139, 139, 152, 152, 153, 153, 168, 168, 172, 172, 190, 190, 194, 194, 206, 206, 212, 212, 223, 223, 236, 236, 246, 246, 274, 274, 275, 275, 286, 286, 290, 290, 312, 312, 313, 313, 348, 348, 350, 350, 367, 367, 369, 369, 385, 385, 419, 419, 440, 440, 450, 450, 460, 460, 460, 460, 654, 654, 661, 661, 724, 724, 726, 726, 734, 734, 741, 741, 753, 753, 756, 756], "q = (1/2, 1/2, 0)": [83, 83, 83, 83, 95, 95, 95, 95, 124, 124, 124, 124, 150, 150, 150, 150, 161, 161, 161, 161, 178, 178, 178, 178, 201, 201, 201, 201, 215, 215, 215, 215, 244, 244, 244, 244, 274, 274, 274, 274, 288, 288, 288, 288, 313, 313, 313, 313, 348, 348, 348, 348, 367, 367, 367, 367, 401, 401, 401, 401, 446, 446, 446, 446, 460, 460, 460, 460, 658, 658, 658, 658, 724, 724, 724, 724, 738, 738, 738, 738, 754, 754, 754, 754], "q = (1/2, 1/2, 1/2)": [87, 87, 87, 87, 125, 125, 125, 125, 133, 133, 133, 133, 145, 145, 145, 145, 162, 162, 162, 162, 167, 167, 167, 167, 186, 186, 186, 186, 210, 210, 210, 210, 240, 240, 240, 240, 270, 270, 270, 270, 280, 280, 280, 280, 302, 302, 302, 302, 350, 350, 350, 350, 383, 383, 383, 383, 395, 395, 395, 395, 427, 427, 427, 427, 479, 479, 479, 479, 662, 662, 662, 662, 710, 710, 710, 710, 733, 733, 733, 733, 774, 774, 774, 774], "q = (0, 1/2, 1/2)": [98, 98, 101, 101, 105, 105, 118, 118, 130, 130, 132, 132, 142, 142, 152, 152, 157, 157, 162, 162, 168, 168, 174, 174, 187, 187, 193, 193, 207, 207, 210, 210, 226, 226, 254, 254, 266, 266, 270, 270, 278, 278, 284, 284, 298, 298, 307, 307, 346, 346, 354, 354, 383, 383, 385, 385, 392, 392, 397, 397, 424, 424, 430, 430, 473, 473, 485, 485, 655, 655, 669, 669, 710, 710, 710, 710, 732, 732, 734, 734, 772, 772, 777, 777]}, "dispersion_cm-1": {"(ζ, 0, 0)": {"ζ = 0": [0, 0, 0, 42, 88, 92, 93, 99, 104, 112, 130, 133, 134, 139, 147, 154, 156, 160, 163, 169, 170, 172, 176, 179, 188, 206, 208, 212, 216, 218, 227, 228, 230, 251, 252, 263, 263, 266, 269, 286, 290, 292, 297, 300, 301, 311, 324, 325, 337, 339, 345, 351, 352, 363, 378, 387, 389, 400, 412, 421, 424, 433, 444, 448, 455, 457, 461, 475, 649, 655, 681, 682, 695, 698, 718, 720, 731, 732, 736, 736, 751, 754, 760, 763], "ζ = 1/4*": [20, 25, 42, 44, 73, 88, 89, 102, 106, 119, 126, 131, 132, 142, 147, 154, 156, 162, 163, 166, 171, 172, 177, 180, 185, 203, 209, 212, 215, 218, 228, 229, 234, 253, 254, 262, 263, 264, 269, 282, 289, 290, 301, 302, 303, 311, 319, 321, 340, 340, 343, 349, 355, 362, 383, 387, 389, 399, 413, 421, 422, 429, 444, 449, 457, 461, 461, 473, 650, 655, 681, 682, 695, 697, 719, 721, 731, 732, 736, 737, 751, 753, 761, 763], "ζ = 1/2": [36, 36, 50, 50, 85, 85, 85, 85, 105, 105, 131, 131, 142, 142, 148, 148, 160, 160, 163, 163, 169, 169, 179, 179, 193, 193, 212, 212, 214, 214, 228, 228, 247, 247, 259, 259, 262, 262, 274, 274, 289, 289, 303, 303, 310, 310, 315, 315, 342, 342, 345, 345, 359, 359, 388, 388, 393, 393, 417, 417, 424, 424, 448, 448, 459, 459, 468, 468, 653, 653, 682, 682, 696, 696, 721, 721, 731, 731, 737, 737, 752, 752, 762, 762]}, "(0, ζ, 0)": {"ζ = 0": [0, 0, 0, 42, 88, 92, 93, 99, 104, 112, 130, 133, 134, 139, 147, 149, 156, 157, 160, 169, 170, 176, 179, 179, 188, 206, 208, 212, 218, 221, 227, 228, 230, 236, 255, 261, 263, 263, 266, 286, 290, 292, 297, 297, 300, 311, 318, 337, 339, 344, 345, 349, 351, 363, 378, 387, 389, 400, 412, 421, 424, 439, 441, 448, 455, 457, 461, 475, 649, 655, 669, 682, 695, 698, 720, 731, 732, 733, 736, 750, 751, 754, 756, 763], "ζ = 1/4*": [38, 39, 75, 81, 92, 94, 100, 100, 114, 121, 124, 125, 141, 144, 145, 152, 155, 156, 156, 160, 172, 178, 184, 188, 196, 204, 205, 205, 211, 215, 221, 229, 236, 240, 246, 257, 261, 267, 272, 287, 289, 290, 294, 298, 301, 308, 313, 325, 339, 349, 349, 354, 357, 359, 378, 378, 382, 404, 407, 428, 433, 434, 445, 450, 454, 458, 463, 470, 650, 656, 662, 671, 707, 709, 727, 730, 734, 735, 736, 748, 750, 754, 756, 760], "ζ = 1/2": [79, 79, 82, 82, 95, 95, 108, 108, 119, 119, 130, 130, 139, 139, 152, 152, 153, 153, 168, 168, 172, 172, 190, 190, 194, 194, 206, 206, 212, 212, 223, 223, 236, 236, 246, 246, 274, 274, 275, 275, 286, 286, 290, 290, 312, 312, 313, 313, 348, 348, 350, 350, 367, 367, 369, 369, 385, 385, 419, 419, 440, 440, 450, 450, 460, 460, 460, 460, 654, 654, 661, 661, 724, 724, 726, 726, 734, 734, 741, 741, 753, 753, 756, 756]}, "(0, 0, ζ)": {"ζ = 0": [0, 0, 0, 42, 88, 92, 93, 99, 104, 112, 130, 133, 134, 139, 148, 149, 156, 157, 160, 169, 172, 172, 176, 179, 188, 206, 208, 212, 216, 218, 227, 228, 230, 236, 251, 255, 263, 266, 286, 289, 290, 292, 297, 297, 306, 318, 322, 325, 337, 339, 345, 349, 351, 352, 363, 382, 387, 389, 400, 413, 424, 439, 448, 455, 457, 461, 475, 505, 649, 655, 669, 681, 682, 695, 698, 721, 731, 733, 733, 736, 754, 756, 763, 807], "ζ = 1/4*": [48, 53, 57, 84, 88, 94, 101, 105, 107, 115, 121, 124, 132, 135, 141, 147, 153, 162, 163, 169, 175, 178, 179, 181, 191, 199, 200, 204, 204, 220, 220, 222, 228, 234, 251, 252, 256, 263, 284, 288, 291, 294, 294, 294, 299, 306, 312, 316, 327, 335, 342, 347, 356, 366, 370, 373, 388, 393, 402, 403, 425, 434, 454, 454, 466, 468, 481, 501, 652, 659, 668, 683, 684, 693, 695, 703, 732, 734, 736, 739, 757, 762, 777, 803], "ζ = 1/2": [73, 73, 85, 85, 91, 91, 98, 98, 108, 108, 109, 109, 127, 127, 152, 152, 159, 159, 170, 170, 175, 175, 194, 194, 199, 199, 205, 205, 207, 207, 218, 218, 220, 220, 251, 251, 254, 254, 274, 274, 291, 291, 291, 291, 296, 296, 309, 309, 328, 328, 342, 342, 364, 364, 364, 364, 394, 394, 422, 422, 429, 429, 442, 442, 472, 472, 492, 492, 659, 659, 678, 678, 688, 688, 689, 689, 735, 735, 737, 737, 766, 766, 794, 794]}}, "density_of_states": {"bin_width_cm-1": 50, "percent_of_modes": [0, 6, 11, 14, 10, 12, 8, 8, 6, 6, 0, 0, 0, 6, 8, 5, 0]}, "mean_frequency_cm-1": 343, "mean_frequency_by_element_cm-1": {"Mn": 186, "Ge": 292, "O": 434}, "debye_temperature_of_the_mean_frequency_K": 658, "widest_gap_cm-1": 144, "branch_groups": [{"branches": 68, "range_cm-1": [0, 505], "kinetic_energy_percent": {"O": 50, "Mn": 35, "Ge": 15}}, {"branches": 16, "range_cm-1": [649, 807], "kinetic_energy_percent": {"O": 86, "Ge": 13}}], "zero_point_energy_meV_per_atom": 63.8, "vibrational_free_energy_meV_per_atom": {"50 K": 64, "100 K": 62, "200 K": 52, "298 K": 35, "600 K": -56, "1000 K": -231}, "vibrational_entropy_J_per_K_mol_atoms": {"50 K": 1.2, "100 K": 5.1, "200 K": 13.6, "298 K": 20.7, "600 K": 35.8, "1000 K": 47.9}, "isochoric_heat_capacity_J_per_K_mol_atoms": {"50 K": 3.0, "100 K": 8.7, "200 K": 15.8, "298 K": 19.4, "600 K": 23.2, "1000 K": 24.3}, "isochoric_specific_heat_at_298_K_J_per_g_K": 0.552, "mean_on_site_force_constant_N_per_m": {"Mn": 135, "Ge": 572, "O": 216}, "rms_displacement_along_one_axis_at_298_K_Å": {"Mn": 0.086, "Ge": 0.071, "O": 0.087}, "rms_displacement_along_one_axis_at_0_K_Å": {"Mn": 0.045, "Ge": 0.036, "O": 0.057}, "rms_displacement_by_axis_at_298_K_Å": {"Mn": {"a": 0.092, "b": 0.085, "c": 0.081}, "Ge": {"a": 0.076, "b": 0.076, "c": 0.06}, "O": {"a": 0.092, "b": 0.09, "c": 0.079}}}, "structure": {"cell": {"a": 10.704, "b": 6.311, "c": 5.067}, "sites": [["Mn", "4a", 0, 0, 0], ["Mn", "4c", 0.2201, 0.25, 0.489], ["Ge", "4c", 0.4031, 0.25, 0.9341], ["O", "4c", 0.0537, 0.25, 0.7198], ["O", "4c", 0.4064, 0.25, 0.2775], ["O", "8d", 0.1652, 0.5295, 0.2743]], "relaxed_in": "r²SCAN+U (U = 1.7 eV on Mn)", "starting_structure": "a calculated one from the Materials Project"}, "ground_state": {"method": "r²SCAN+U", "program": "dft", "energy_above_hull_meV_per_atom": 0, "magnetic_order": "antiferromagnetic"}, "notes_on_the_results": {"notes": ["The zone's boundary is listed only where a wave doubles the cell. The softest mode there has 48% of its kinetic energy on Mn, 28% on Ge and 24% on O, and moves the atoms mostly along b. Mn moves furthest.", "The forces are those of its calculated antiferromagnetic order at 0 K."]}, "run_times": {"this_property": ["r²SCAN+U single point, 115 runs (spin-polarised): from 43 s (28 atoms, 96 k-points) to 3.3 min (56 atoms, 48 k-points) on 16 vCPUs (AMD EPYC), summing to 3.8 h.", "PBEsol+U single point (28 atoms, 36 k-points, spin-polarised): 43 s on 4 vCPUs (Intel Xeon Platinum 8259CL).", "PBEsol+U single point (28 atoms, 120 k-points, spin-polarised): 3 s on one H100 GPU.", "PBEsol+U relaxation (28 atoms, 36 k-points, spin-polarised, 5 steps): 18 s on 16 vCPUs (AMD EPYC).", "PBEsol+U single point with band energies (28 atoms, 120 k-points, bands at 85 k-points, spin-polarised): 4.2 min on 4 vCPUs (Intel Xeon Platinum 8488C).", "PBEsol+U single point with band energies (28 atoms, 120 k-points, bands at 20 k-points, spin-polarised): 37 s on 16 vCPUs (AMD EPYC).", "PBEsol+U DFPT permittivity and Born charges with their ground state (28 atoms, 48 k-points, 192-point k-mesh for the field's response in a reduced basis, spin-polarised): 4.1 min on one H100 GPU.", "phonopy, phonon spectrum and thermal properties from given force constants (28 atoms): 5 s on 4 vCPUs (AMD EPYC).", "phonopy, phonon density of states from given force constants (28 atoms): 3 s on 4 vCPUs (AMD EPYC).", "phonopy, phonon dispersion from given force constants (28 atoms): 2 s on 4 vCPUs (AMD EPYC).", "Together these used 62 vCPU-hours and 4.2 min of an H100."]}}